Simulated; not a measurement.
{"fragment": "SiH2I2", "formula": "SiH2I2", "covered_by": "Cl*, 10 in the cell, or 8.1 a nm²", "face": "tetragonal MoSi₂(112)", "about": "Part of a network of reactions for the thermal atomic layer deposition of MoSi2 on itself. The slab was cut from the crystal at rev-vdW-DF2's lattice (a = 3.215, c = 7.867 Å), and is 8.3 Å thick, with its lowest 57% of atoms held and Si outermost. In rev-vdW-DF2 it had the lowest surface energy of 19 endings of 9 low-index faces that aren't polar, each in its smallest cell, at chemical potentials midway between those of the film's equilibria with its two neighbouring solids. In rev-vdW-DF2's tests of this slab with Cl, CO and an adatom, a finer k-mesh than the energies' moved an energy of adsorption by up to 0.02 eV (1.8%), a wider cell (where the site was the same) by 0.03 eV (2.3%), and more held layers by 0.09 eV (7.4%), where the percentages are of those energies' mean size. Its outer atoms shift off their symmetric places, in patterns that lie within 0.02 eV a cell of one another. The film is taken to be this form of the crystal, though it may grow in another, or be amorphous.", "method": "Plane-wave PAW DFT in our DFT code. rev-vdW-DF2 made the structures and vibrations, from starts that learned potentials proposed, and r²SCAN+rVV10, optB88-vdW and RPBE are single points on those structures. optB88-vdW is close kin to rev-vdW-DF2, so their agreement shows little. RPBE has no dispersion, so it binds large fragments too weakly, to the slab and to each other. A star marks what is adsorbed. Energies are electronic, with no zero-point energy unless they say so. PET-MAD ran with D3 dispersion. The slab is Mo24Si60, with its lowest 48 atoms held, in a cell of 1.24 nm² by 27.5 Å, with a dipole correction. Its k-mesh is 2×2 shifted for structures and 3×3 for energies, which are extrapolated from a Gaussian smearing of 0.2 eV. Each energy had a search for lower electronic states. rev-vdW-DF2's also tested for a magnet, and the other methods have spin only where it found one. In a bond or a structure the slab's atoms are marked (s) and the layer's (l), and z is from the slab's highest atom under the layer alone. Atoms count as bonded within 1.22 times the sum of their covalent radii plus 0.1 Å, and hollows of different stacking aren't told apart. Wavenumbers are with the slab held still, so by the reduced mass the stretch of a bond to one of its atoms is too low, by up to about half where that atom is much the lighter. The layer is held still too, so the stretch of a heavy atom's bond to one of its light atoms can be several times too low. The layer's copies are spectators, and whatever the equation names is added to them. Every structure has that same count, which stay whole on the slab but are arranged anew, and its energy is taken against the layer alone, as its own search arranged it, which needn't be the lowest way. What is added can squeeze the spectators into the rest of a small cell, which can cost more than on a wide face at this coverage. Only a metal atom that is added, bare or in a complex, may bond to spectators, and not if one of its ligands is their like. Any other bond to one counts as another species, and so as another step. Whether such a layer would form, or last at a process's temperature, isn't tested here.", "the_layer_alone_in_rev-vdW-DF2": {"copies_by_their_bonds": {"Cl to 1 Si": 7, "Cl to 1 Mo and 1 Si": 3}, "it_rebuilds_the_face": "It moves atoms of the slab by up to about 1.3 Å."}, "known_errors": ["Against 9 binding energies of H, O and small molecules on Ru, Rh and Ir, derived from measurements, the mean absolute error was 0.33 eV (29% of the mean size) in rev-vdW-DF2, 0.49 (43%) in r²SCAN+rVV10, 0.33 (29%) in optB88-vdW and 0.29 (25%) in RPBE. In rev-vdW-DF2, all of them were too strong. RPBE's error is mostly that of NH₃ and two alkanes, which it binds too weakly or not at all. In rev-vdW-DF2, 7 differences between them of over 0.2 eV (0.61 on average) were 25% off, and 100% had the right sign. So rev-vdW-DF2 missed our pass mark (0.2 eV and 25%, with differences under 50% off and 85% right in sign). Trends between faces are barely tested. No measured case had a halogen, a precursor or a large ligand, or was on Mo or a compound.", "That check is of clean faces. Among spectators only two values were checked, water's binding among O on Ru and CO's barrier to burning among O on Rh (with 0.44 of a layer, against the measured 0.5), and the mean absolute error was 0.18 eV (20% of the mean size) in rev-vdW-DF2, 0.33 (37%) in r²SCAN+rVV10, 0.18 (21%) in optB88-vdW and 0.27 (30%) in RPBE. These are too few for a pass.", "A lower arrangement may exist. A fragment that is no step's reactant has seldom had such a start.", "Of 161 random states and tops on covered faces, a search twice as long from another seed found one lower by over 0.1 eV for 29 (18%), by 1.12 eV at most, and only a higher one for 25. It found one for 1 of the 2 that had none.", "In 14 random cases with no spin in the narrower cells, VASP's r²SCAN+rVV10 gave the saddles' heights over their two ends within 0.008 eV of this program's on average (1.0% of their mean size), and 0.04 eV at worst."], "search": "The learned potential PET-MAD relaxed 112 starts, and then 96 changes to the lowest. The starts brought the free molecule down onto the layer or into a hole in it, or took its poses from the clean face, so a lower form may lie behind a barrier. Some were set aside, as one of the slab's atoms left its site (7 starts). Another learned potential relaxed the lowest again. DFT relaxed 4 of the proposed structures.", "reaction": "SiH2I2(g) → SiH2I2*", "its_energy_eV": {"covered": {"rev-vdW-DF2": -0.47, "r²SCAN+rVV10": -0.48, "optB88-vdW": -0.63, "RPBE": 0.3, "range": "0.93 eV, 198% of their mean size (0.16 eV without RPBE)", "signs": "differ, but only by RPBE's"}, "clean": {"rev-vdW-DF2": -0.64, "r²SCAN+rVV10": -0.65, "optB88-vdW": -0.71, "RPBE": 0.17}}, "rise_from_the_clean_face_eV": {"rev-vdW-DF2": 0.16, "r²SCAN+rVV10": 0.16, "optB88-vdW": 0.08, "RPBE": 0.13, "range": "0.08 eV, 60% of their mean size (0.08 eV without RPBE)", "signs": "agree"}, "in_rev-vdW-DF2": {"bonded": "it lies clear of the slab", "bonded_on_the_clean_face": "no bond to the slab", "bonds_to_the_slab_Å": "none, and the nearest contact is 3.26 Å", "own_bonds_Å": {"I1–Si2": 2.45, "Si2–H3": 1.49, "Si2–H4": 1.49, "Si2–I5": 2.46}, "bader_charge_e": 0.04, "bader_charges_e": {"I1": -0.5, "Si2": 2.27, "H3": -0.62, "H4": -0.61, "I5": -0.5}, "work_function_eV": {"the_layer_alone": 5.7, "with_it": 5.77}, "wavenumbers_cm-1": "12 16 21 28 41 81 96 310 373 496 651 757 883 2152 2193", "to_the_nearest_spectators_Å": ["Si2–Cl(l) 3.61", "Si2–Cl(l) 3.68", "I5–Cl(l) 3.76"], "structure_Å": "I1 0.00 0.00 4.29; Si2 -0.79 2.11 3.32; H3 -0.86 1.95 1.84; H4 0.14 3.20 3.71; I5 -3.04 2.65 4.14; Cl(l) -1.39 5.11 1.39; Cl(l) 2.31 1.51 1.42; Cl(l) -3.47 2.60 0.40"}, "notes_on_the_results": {"doubts": ["SiH2I2*, with the layer, moves an atom of the slab by about 1.36 Å, so it doesn't simply lie on the face as that was cut."]}, "run_times": ["a search for a fragment's layers with the learned potential PET-MAD (102 atoms): 1,778 s on 16 vCPUs (AMD EPYC).", "anneals by molecular dynamics, and relaxations with a learned potential, and not DFT (94 atoms): 93 s on one shared H100.", "relaxations with a learned potential, and not DFT, 2 runs (94 to 99 atoms): 1 s each on one shared H100.", "rev-vdW-DF2 relaxation of a slab in our DFT code, 8 runs (94 to 99 atoms): 45 to 181 s each on 16 vCPUs (AMD EPYC).", "rev-vdW-DF2 single point on a slab in our DFT code, with a search for lower electronic states, 4 runs (94 to 99 atoms): 84 to 444 s each on 16 vCPUs (AMD EPYC, Intel Xeon).", "a search for a fragment's poses with the learned potential PET-MAD (89 atoms): 543 s on 16 vCPUs (AMD EPYC).", "a search for a fragment's poses among spectators with the learned potential PET-MAD (99 atoms): 657 s on 16 vCPUs (Intel Xeon).", "r²SCAN+rVV10 single point on a slab in our DFT code, with a search for lower electronic states, 2 runs (94 to 99 atoms): 221 to 399 s each on 16 vCPUs (Intel Xeon).", "optB88-vdW single point on a slab in our DFT code, with a search for lower electronic states, 2 runs (94 to 99 atoms): 60 to 166 s each on 16 vCPUs (Intel Xeon).", "RPBE single point on a slab in our DFT code, with a search for lower electronic states, 2 runs (94 to 99 atoms): 41 to 45 s each on 16 vCPUs (AMD EPYC).", "rev-vdW-DF2 force constants of an adsorbate by finite differences in our DFT code (99 atoms): 1,271 s on 16 vCPUs (Intel Xeon)."]}